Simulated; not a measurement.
{"formula": "Bi2SbAs", "space_group": "R3m", "property": "plasma frequency and Fermi velocity", "method": {"name": "r²SCAN+rVV10", "program": "The DFT code and BoltzTraP2 26.3.1", "known_error": "In our tests on 28 metals, its plasma frequencies missed the measured ones by 13% in the median and were mostly too high, most of all in the magnets Fe and FeSn, at 1.7 and 2.6 times the measured."}, "notes": ["BoltzTraP2 interpolated the bands from 512 irreducible k-points. The sums over the Fermi surface are at 300 K, without spin–orbit coupling. The plasma frequency is Drude's, unscreened. All electrons are taken to have one mean free path λ, which isn't calculated. Correlations that make electrons heavier are left out."], "structure": {"cell": {"a": 4.195, "c": 25.155}, "sites": [["Bi", "3a", 0, 0, 0], ["Bi", "3a", 0, 0, 0.1831], ["Sb", "3a", 0, 0, 0.3999], ["As", "3a", 0, 0, 0.5743]], "relaxed_in": "r²SCAN+rVV10", "starting_structure": "a calculated one from the Alexandria database"}, "values": {"plasma_frequency_eV": 2.17, "rms_fermi_velocity_1e5_m_per_s": 6.12, "resistivity_times_mean_free_path_1e-16_ohm_m2": 69.2, "lowest_plasma_frequency_eV": 1.99, "highest_plasma_frequency_eV": 2.25, "resistivity_times_mean_free_path_along_best_axis_1e-16_ohm_m2": 64.4, "resistivity_times_mean_free_path_along_worst_axis_1e-16_ohm_m2": 81.3}, "ground_state": {"method": "r²SCAN+rVV10", "program": "dft", "energy_above_hull_meV_per_atom": 59, "magnetic_order": "none"}, "notes_on_the_results": {"notes": ["The plasma frequency is 2.25 eV in the ab plane and 1.99 along c, with a root mean square of 2.17. On their own k-mesh, these sums have 0.15 states per eV and atom at the Fermi level.", "The resistivity times λ is 64.4 × 10⁻¹⁶ Ω m² in the ab plane and 81.3 along c, with a harmonic mean of 69.2."]}, "run_times": {"this_property": ["r²SCAN+rVV10 single point with band energies, 2 runs (4 atoms, 432 k-points): 12 s (bands at 80 k-points) and 13 s (bands at 198 k-points) on 4 vCPUs (AMD EPYC).", "r²SCAN+rVV10 single point with band energies, 3 runs (4 atoms, 432 k-points): from 8 s (bands at 320 k-points) to 12 s (bands at 512 k-points) on 16 vCPUs (AMD EPYC), summing to 29 s.", "BoltzTraP2, band interpolation and Boltzmann transport, 3 runs (4 atoms, 2 bands): from 4 s (512 irreducible k-points) to 5 s (198 irreducible k-points) on 4 vCPUs (AMD EPYC), summing to 14 s.", "Together these used 10 vCPU-minutes."]}}